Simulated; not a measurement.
{"formula": "Ta3NbS8", "space_group": "R-3m", "property": "plasma frequency and Fermi velocity", "method": {"name": "r²SCAN+rVV10", "program": "The DFT code and BoltzTraP2 26.3.1", "known_error": "In our tests on 28 metals, its plasma frequencies missed the measured ones by 13% in the median and were mostly too high, most of all in the magnets Fe and FeSn, at 1.7 and 2.6 times the measured."}, "notes": ["BoltzTraP2 interpolated the bands from 5294 irreducible k-points. The sums over the Fermi surface are at 300 K, without spin–orbit coupling. The plasma frequency is Drude's, unscreened. All electrons are taken to have one mean free path λ, which isn't calculated. Correlations that make electrons heavier are left out."], "structure": {"cell": {"a": 6.734, "c": 18.275}, "sites": [["Ta", "9d", 0.5, 0, 0.5], ["Nb", "3b", 0, 0, 0.5], ["S", "6c", 0, 0, 0.2498], ["S", "18h", 0.1654, 0.8346, 0.0833]], "relaxed_in": "r²SCAN+rVV10", "starting_structure": "a calculated one from the Alexandria database"}, "values": {"plasma_frequency_eV": 4.13, "rms_fermi_velocity_1e5_m_per_s": 5.13, "resistivity_times_mean_free_path_1e-16_ohm_m2": 15.9, "lowest_plasma_frequency_eV": 1.29, "highest_plasma_frequency_eV": 4.98, "resistivity_times_mean_free_path_along_best_axis_1e-16_ohm_m2": 11.0, "resistivity_times_mean_free_path_along_worst_axis_1e-16_ohm_m2": 140}, "ground_state": {"method": "r²SCAN+rVV10", "program": "dft", "energy_above_hull_meV_per_atom": 31, "magnetic_order": "none"}, "notes_on_the_results": {"notes": ["The plasma frequency is 4.98 eV in the ab plane and 1.29 along c, with a root mean square of 4.13. On their own k-mesh, these sums have 0.49 states per eV and atom at the Fermi level.", "The resistivity times λ is 11.0 × 10⁻¹⁶ Ω m² in the ab plane and 140 along c, with a harmonic mean of 15.9.", "The remaining notes are on the crystal's structure and ground state.", "The crystal's relaxation began in space group C2/m with 12 atoms in the primitive cell, and ended within 0.03 Å of the higher symmetry of space group R-3m."]}, "run_times": {"this_property": ["r²SCAN+rVV10 single point with band energies, 13 runs (12 atoms, 192 k-points): from 11 s (bands at 95 k-points) to 38 s (bands at 1,324 k-points) on 16 vCPUs (AMD EPYC), summing to 5.7 min.", "BoltzTraP2, band interpolation and Boltzmann transport, 4 runs (12 atoms, 6 bands): from 4 s (95 irreducible k-points) to 17 s (1,814 irreducible k-points) on 4 vCPUs (AMD EPYC), summing to 33 s.", "BoltzTraP2, band interpolation and Boltzmann transport (12 atoms, 6 bands, 5,294 irreducible k-points): 71 s on 32 vCPUs (AMD EPYC).", "Together these used 2.2 vCPU-hours."]}}